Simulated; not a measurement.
{"material": "Cu2TiAl", "structure_type": "Heusler", "space_group": "Fm-3m (225)", "method": "Plane-wave PAW DFT, on a perfect, fully ordered crystal. r²SCAN, PBEsol and RPBE each relaxed it at 0 K within its space group, and searched its primitive cell for a lower electronic or magnetic state. Each keeps its own lattice. The main method is r²SCAN, whose lattice and moments any further method takes, with no such search. Spin–orbit coupling is left out unless it's named. The linearised Boltzmann equation was solved with harmonic phonons and their couplings from density-functional perturbation theory. It leaves out thermal expansion, anharmonicity, defects, and scattering by other electrons or by spins. A mean resistivity is that of the mean conductivity. A mean free path is the Fermi surface's ρλ over the resistivity, unless it's weighted by the current.", "lab_check": "This method missed its lab check. At room temperature the main method differed from the measured phonon-limited resistivities of 10 compounds by a factor of 1.6 on average (7 too low). Studies of one compound can differ by 70%. It differed from 16 less certain values, most of which include defects' resistance, by a factor of 1.9 on average (15 too low).", "conventional_cell_by_method": {"r²SCAN": {"a_A": 5.9806}, "PBEsol": {"a_A": 5.9572}, "RPBE": {"a_A": 6.0898}}, "primitive_cell_in_r²SCAN": {"vectors_A": [[0.0, 2.9903, 2.9903], [2.9903, 0.0, 2.9903], [2.9903, 2.9903, 0.0]], "fractional_sites": [["Ti", 0.5, 0.5, 0.5], ["Al", 0.0, 0.0, 0.0], ["Cu", 0.25, 0.25, 0.25], ["Cu", 0.75, 0.75, 0.75]]}, "by_method": {"r²SCAN": {"resistivity_uohm_cm": {"295 K": 15.5, "373 K": 19.9, "673 K": 36.6}, "at_295_K": {"mean_free_path_nm": 7.41, "current_weighted_mean_free_path_nm": 7.6}, "on_the_0_K_Fermi_surface": {"electron_phonon_coupling": 0.283, "transport_coupling": 0.332, "log_mean_phonon_meV": 16.8, "squared_plasma_energy_eV2": 23.6}}, "PBEsol": {"resistivity_uohm_cm": {"295 K": 16.3, "373 K": 20.8, "673 K": 38.3}, "at_295_K": {"mean_free_path_nm": 6.99, "current_weighted_mean_free_path_nm": 7.15}, "on_the_0_K_Fermi_surface": {"electron_phonon_coupling": 0.282, "transport_coupling": 0.331, "log_mean_phonon_meV": 16.3, "squared_plasma_energy_eV2": 22.5}}, "RPBE": {"resistivity_uohm_cm": {"295 K": 16.9, "373 K": 21.7, "673 K": 39.7}, "at_295_K": {"mean_free_path_nm": 7.02, "current_weighted_mean_free_path_nm": 7.17}, "on_the_0_K_Fermi_surface": {"electron_phonon_coupling": 0.273, "transport_coupling": 0.314, "log_mean_phonon_meV": 16.0, "squared_plasma_energy_eV2": 20.6}}}, "mean_resistivity_at_295_K": {"range_across_methods_as_percent_of_their_mean": 8.7, "over_copper's_in_the_same_functional": {"r²SCAN": 9.34, "PBEsol": 10.0, "RPBE": 9.06}}, "convergence_in_r²SCAN_at_295_K": {"meshes": {"electrons": [16, 16, 16], "phonons": [4, 4, 4], "scattering": [16, 16, 16]}, "compared_with": "only a scattering mesh of half the divisions", "largest_change_of_the_resistivity_along_an_axis_percent": 0.1}, "run_times": ["r²SCAN relaxation of the crystal, with a search for lower electronic states, in the DFT code (4 atoms): 24 s on 32 vCPUs (AMD EPYC).", "PBEsol relaxation of the crystal, with a search for lower electronic states, in the DFT code (4 atoms): 15 s on 32 vCPUs (AMD EPYC).", "RPBE relaxation of the crystal, with a search for lower electronic states, in the DFT code (4 atoms): 17 s on 32 vCPUs (AMD EPYC).", "r²SCAN phonons and phonon-limited resistivity, in the DFT code, 2 runs (4 atoms): 220 to 230 s each on 32 vCPUs (AMD EPYC, Intel Xeon).", "PBEsol phonons and phonon-limited resistivity, in the DFT code, 2 runs (4 atoms): 177 to 252 s each on 32 vCPUs (AMD EPYC, Intel Xeon).", "RPBE phonons and phonon-limited resistivity, in the DFT code, 2 runs (4 atoms): 160 to 169 s each on 32 vCPUs (AMD EPYC)."]}